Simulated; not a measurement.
{"formula": "ZnS", "space_group": "P3m1", "property": "Seebeck coefficient against doping and temperature", "of": {"carriers": "holes"}, "method": {"name": "Boltzmann equation at a constant relaxation time, on HSE06's bands with spin–orbit coupling, as our own script fitted them to its levels and r²SCAN's", "program": "The DFT code and BoltzTraP2 26.3.1", "known_error": "In our only tests with gaps over 1 eV in r²SCAN, on three oxides and TiCoSb, whose gaps reach 2.2 eV, it fell short of all 14 measured coefficients, typically by a third. Our checks add no k-points between the lines that a note describes, so a value can occasionally be off by several times what they show, above all where many bands cross near an edge, as in a supercell."}, "notes": ["Each mass is that of one parabolic band with as many holes and the same conductivity or Seebeck coefficient.", "The values without an axis are for grains of all orientations side by side.", "While one sign of carrier conducts, the coefficient depends on how the relaxation time changes with energy, and not on its length. The second set of values has scattering in proportion to the density of states, which in doped crystals missed measurements by more, nearly always falling short, and sometimes had the wrong sign.", "Doping only moves the Fermi level in the static crystal's bands, which is crude at 10²¹ per cm³. Phonon drag and polarons are left out, and whether the crystal can be so doped or so heated isn't calculated.", "The remaining notes are on the crystal's structure and ground state.", "The gap in r²SCAN is typically 20 to 30% too narrow, by our tests."], "caution": "Some of these results are doubtful; see the notes after them.", "values": {"net_doping_per_cm3": [1e+18, 1e+19, 1e+20, 1e+21], "seebeck_coefficient_microvolt_per_K": {"300 K": [547, 352, 178, 62], "600 K": [664, 467, 276, 114], "900 K": [725, 527, 332, 154]}, "seebeck_coefficient_with_scattering_by_density_of_states_microvolt_per_K": {"300 K": [473, 278, 111, 40], "600 K": [588, 391, 206, 76], "900 K": [656, 458, 266, 108]}, "seebeck_coefficient_by_axis_microvolt_per_K": {"a": {"300 K": [549, 354, 180, 65], "600 K": [667, 470, 278, 116], "900 K": [729, 530, 335, 156]}, "c": {"300 K": [null, null, null, null], "600 K": [null, null, null, null], "900 K": [null, null, null, null]}}, "conductivity_over_relaxation_time_1e18_per_ohm_m_s": {"300 K": [0.024, 0.24, 2.3, 21], "600 K": [0.022, 0.22, 2.2, 21], "900 K": [0.021, 0.21, 2.1, 20]}, "conductivity_over_relaxation_time_by_axis_1e18_per_ohm_m_s": {"a": {"300 K": [0.028, 0.28, 2.6, 25], "600 K": [0.026, 0.26, 2.6, 25], "900 K": [0.025, 0.25, 2.5, 25]}, "c": {"300 K": [null, null, null, null], "600 K": [null, null, null, null], "900 K": [null, null, null, null]}}, "fermi_level_below_the_valence_band_top_eV": {"300 K": [-0.09, -0.03, 0.04, 0.19], "600 K": [-0.26, -0.14, -0.01, 0.18], "900 K": [-0.44, -0.26, -0.08, 0.16]}, "conductivity_mass_in_electron_masses": {"300 K": [1.2, 1.2, 1.2, 1.3], "600 K": [1.3, 1.3, 1.3, 1.4], "900 K": [1.3, 1.3, 1.3, 1.4]}, "seebeck_mass_in_electron_masses": {"300 K": [1.5, 1.5, 1.7, 2.1], "600 K": [1.9, 1.9, 1.9, 2.1], "900 K": [2.0, 2.0, 2.0, 2.1]}, "highest_power_factor_over_relaxation_time_1e10_W_per_m_K2_s": {"300 K": 9.3, "600 K": 27, "900 K": 48}, "doping_at_that_power_factor_per_cm3": {"300 K": 5e+20, "600 K": 8e+20, "900 K": 1e+21}, "seebeck_coefficient_at_that_power_factor_microvolt_per_K": {"300 K": 90, "600 K": 128, "900 K": 154}, "with_a_coefficient_of_at_least_100_microvolt_per_K": {"highest_power_factor_over_relaxation_time_1e10_W_per_m_K2_s": {"300 K": 9.2}, "doping_at_that_power_factor_per_cm3": {"300 K": 4e+20}, "seebeck_coefficient_at_that_power_factor_microvolt_per_K": {"300 K": 100}}, "gap_of_these_bands_eV": 3.36}, "structure": {"cell": {"a": 3.81, "c": 31.133}, "sites": [["Zn", "1a", 0, 0, 0], ["Zn", "1a", 0, 0, 0.2002], ["Zn", "1a", 0, 0, 0.4004], ["Zn", "1a", 0, 0, 0.7002], ["Zn", "1b", "1/3", "2/3", 0.1001], ["Zn", "1b", "1/3", "2/3", 0.5003], ["Zn", "1b", "1/3", "2/3", 0.8001], ["Zn", "1c", "2/3", "1/3", 0.3003], ["Zn", "1c", "2/3", "1/3", 0.6002], ["Zn", "1c", "2/3", "1/3", 0.9001], ["S", "1a", 0, 0, 0.0749], ["S", "1a", 0, 0, 0.2751], ["S", "1a", 0, 0, 0.4753], ["S", "1a", 0, 0, 0.7751], ["S", "1b", "1/3", "2/3", 0.1752], ["S", "1b", "1/3", "2/3", 0.5752], ["S", "1b", "1/3", "2/3", 0.8751], ["S", "1c", "2/3", "1/3", 0.3753], ["S", "1c", "2/3", "1/3", 0.6752], ["S", "1c", "2/3", "1/3", 0.975]], "relaxed_in": "r²SCAN", "starting_structure": "a calculated one from the Materials Project"}, "ground_state": {"method": "r²SCAN", "program": "dft", "energy_above_hull_meV_per_atom": 0, "magnetic_order": "none"}, "notes_on_the_results": {"notes": ["The bands are r²SCAN's, corrected by a fit to HSE06's own levels at 35 k-points. Near the edges the fit misses a point that is left out of it by about 3 meV, on average.", "The bands have a gap of 3.36 eV, against a gap of 2.70 eV in r²SCAN with spin–orbit coupling.", "The sums count the calculated bands' states within 1.2 eV of the band edges, with BoltzTraP2's limit on the Fermi function's argument (fd._FD_XMAX) set to 60. For the second set, our script finds the mean squared velocity at each energy in bins of 0.005 meV, on up to eight randomly shifted k-meshes.", "BoltzTraP2 interpolated the bands from 342 k-points that symmetry leaves distinct, and misses further points near the edges by about 2 meV. The crystal's lattice planes lie up to 31.1 Å apart, so each k-point near a band edge was put on a line of 16 across the zone, at right angles to those planes. As a check, the sums were repeated with lines of half as many, and with a Fourier series that is smoother from one line to the next, each time with other random shifts. That changes the given tables of Seebeck coefficients and conductivities by 5% or less, with a coefficient's size taken as at least 86 μV/K and at most 500. Any that it changes by over 5%, or doesn't give, is null, as is an axis's coefficient wherever its conductivity is. So is any mass or power factor that rests on one, or itself changes by over 10%, or whose best doping isn't settled.", "The highest power factor is sought among the dopings of 10¹⁷ to 10²¹ per cm³ that give the coefficient the carriers' own sign, and leave the Fermi level within 0.5 eV of the gap. At 900 K it is still rising at one of those limits. At 300 K its coefficient is under 100 μV/K in size, so the carriers' own conduction of heat would leave a poor thermoelectric."]}, "run_times": {"this_property": ["r²SCAN+SOC single point with band energies, 6 runs (20 atoms, 36 k-points): from 15 s (bands at 5 k-points) to 48 s (bands at 44 k-points) on 16 vCPUs (AMD EPYC), summing to 2.5 min.", "Gaussian-process model of a hybrid's correction to the bands, 3 runs: 1 to 2 s each on 4 vCPUs (Intel Xeon), summing to 5 s.", "HSE06+SOC single point with band energies, 5 runs (20 atoms, 25 k-points, bands at 6 k-points, light settings): 3.6 to 4.2 min each on 32 vCPUs (AMD EPYC), summing to 19 min.", "r²SCAN+SOC single point with band energies, 4 runs (20 atoms, 36 k-points, bands at 72 k-points): 60 s to 3.1 min each on 16 vCPUs (Intel Xeon), summing to 8.0 min.", "BoltzTraP2, band interpolation and Boltzmann transport, 3 runs (20 atoms, 58 bands): from 82 s (178 irreducible k-points) to 4.0 min (342 irreducible k-points) on 4 vCPUs (AMD EPYC), summing to 8.9 min.", "Together these used 14 vCPU-hours."]}}